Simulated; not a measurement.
{"formula": "BiSF", "space_group": "Pnma", "property": "infrared spectrum", "method": {"name": "r²SCAN+rVV10, from the harmonic vibrations at Γ and the Born charges, with the response to a field in r²SCAN", "program": "dft", "known_error": "In our tests of r²SCAN on 200 measured infrared and Raman lines of 41 crystals, half of the frequencies were within 1.6% and nine in ten within 7%, soft ones worst, but no intensity was compared with a measurement."}, "notes": ["By symmetry, the optical modes are 6Ag + 3B1g + 6B2g + 3B3g, seen in Raman spectra alone; 5B1u + 2B2u + 5B3u, seen in infrared spectra alone; and 3Au, seen in neither.", "Only a few kinds of bond are examined in naming a mode's motion, so it may also stretch others.", "The lines are at their harmonic, transverse frequencies. Stability away from Γ wasn't calculated. Intensities are areas, averaged over directions and for a mole of the formula as it's written. A relative one has the largest as 100, and is null where symmetry forbids the line. Brackets give the direction of the field that is absorbed. Only the main shares of the kinetic energy are given.", "The values leave out spin–orbit coupling.", "The remaining notes are on the crystal's structure and ground state.", "Without spin–orbit coupling, the gap in r²SCAN+rVV10 of a compound of Pb, Bi or Po can be far wider than the real one, as it is in PbTe and Bi₂Te₃.", "With spin–orbit coupling a gap in r²SCAN+rVV10 is usually too narrow, so it needn't be nearer the real one than the gap without."], "values": {"infrared_active_lines": 12, "strongest_line_cm-1": 68, "its_intensity_km_per_mol": 881, "total_intensity_km_per_mol": 2113, "highest_polar_longitudinal_frequency_cm-1": 335, "lines": [{"frequency_cm-1": 28, "symmetry": "B1g", "relative_intensity": null, "raman_active": true, "kinetic_energy": "Bi 100%"}, {"frequency_cm-1": 40, "symmetry": "Au", "relative_intensity": null, "raman_active": false, "kinetic_energy": "Bi 97%"}, {"frequency_cm-1": 50, "symmetry": "B3g", "relative_intensity": null, "raman_active": true, "kinetic_energy": "Bi 100%"}, {"frequency_cm-1": 56, "symmetry": "B1u (∥ c)", "relative_intensity": 1, "raman_active": false, "kinetic_energy": "Bi 91%"}, {"frequency_cm-1": 60, "symmetry": "Ag", "relative_intensity": null, "raman_active": true, "kinetic_energy": "Bi 94%"}, {"frequency_cm-1": 62, "symmetry": "B3u (∥ a)", "relative_intensity": 27, "raman_active": false, "kinetic_energy": "Bi 70%, F 16%"}, {"frequency_cm-1": 68, "symmetry": "B2u (∥ b)", "relative_intensity": 100, "raman_active": false, "kinetic_energy": "S 41%, F 40%, Bi 19%", "motion": "stretches Bi–S"}, {"frequency_cm-1": 77, "symmetry": "B2g", "relative_intensity": null, "raman_active": true, "kinetic_energy": "Bi 83%"}, {"frequency_cm-1": 95, "symmetry": "B3u (∥ a)", "relative_intensity": 49, "raman_active": false, "kinetic_energy": "F 50%, Bi 33%, S 17%"}, {"frequency_cm-1": 96, "symmetry": "Ag", "relative_intensity": null, "raman_active": true, "kinetic_energy": "Bi 95%"}, {"frequency_cm-1": 130, "symmetry": "B2g", "relative_intensity": null, "raman_active": true, "kinetic_energy": "Bi 92%"}, {"frequency_cm-1": 138, "symmetry": "B1u (∥ c)", "relative_intensity": 0, "raman_active": false, "kinetic_energy": "F 84%"}, {"frequency_cm-1": 146, "symmetry": "Au", "relative_intensity": null, "raman_active": false, "kinetic_energy": "F 50%, S 48%"}, {"frequency_cm-1": 171, "symmetry": "Ag", "relative_intensity": null, "raman_active": true, "kinetic_energy": "F 70%, S 25%"}, {"frequency_cm-1": 175, "symmetry": "B1u (∥ c)", "relative_intensity": 48, "raman_active": false, "kinetic_energy": "F 45%, S 36%, Bi 19%"}, {"frequency_cm-1": 176, "symmetry": "B2g", "relative_intensity": null, "raman_active": true, "kinetic_energy": "F 67%, S 18%"}, {"frequency_cm-1": 187, "symmetry": "B1g", "relative_intensity": null, "raman_active": true, "kinetic_energy": "S 90%", "motion": "stretches Bi–S"}, {"frequency_cm-1": 194, "symmetry": "B3u (∥ a)", "relative_intensity": 9, "raman_active": false, "kinetic_energy": "F 61%, S 36%"}, {"frequency_cm-1": 221, "symmetry": "B3g", "relative_intensity": null, "raman_active": true, "kinetic_energy": "S 90%", "motion": "stretches Bi–S"}, {"frequency_cm-1": 238, "symmetry": "Au", "relative_intensity": null, "raman_active": false, "kinetic_energy": "F 50%, S 50%"}, {"frequency_cm-1": 245, "symmetry": "Ag", "relative_intensity": null, "raman_active": true, "kinetic_energy": "F 81%, S 16%"}, {"frequency_cm-1": 249, "symmetry": "B2g", "relative_intensity": null, "raman_active": true, "kinetic_energy": "F 78%, S 16%"}, {"frequency_cm-1": 249, "symmetry": "Ag", "relative_intensity": null, "raman_active": true, "kinetic_energy": "S 74%, F 24%", "motion": "stretches Bi–S"}, {"frequency_cm-1": 251, "symmetry": "B3u (∥ a)", "relative_intensity": 0, "raman_active": false, "kinetic_energy": "S 70%, F 26%", "motion": "stretches Bi–S"}, {"frequency_cm-1": 253, "symmetry": "B2u (∥ b)", "relative_intensity": 1, "raman_active": false, "kinetic_energy": "F 53%, S 47%"}, {"frequency_cm-1": 258, "symmetry": "B1u (∥ c)", "relative_intensity": 0, "raman_active": false, "kinetic_energy": "S 58%, F 41%", "motion": "stretches Bi–S"}, {"frequency_cm-1": 267, "symmetry": "B1g", "relative_intensity": null, "raman_active": true, "kinetic_energy": "F 89%"}, {"frequency_cm-1": 269, "symmetry": "B3g", "relative_intensity": null, "raman_active": true, "kinetic_energy": "F 90%"}, {"frequency_cm-1": 273, "symmetry": "B2g", "relative_intensity": null, "raman_active": true, "kinetic_energy": "S 63%, F 37%", "motion": "stretches Bi–S"}, {"frequency_cm-1": 273, "symmetry": "Ag", "relative_intensity": null, "raman_active": true, "kinetic_energy": "S 77%, F 20%", "motion": "stretches Bi–S"}, {"frequency_cm-1": 293, "symmetry": "B2g", "relative_intensity": null, "raman_active": true, "kinetic_energy": "S 93%", "motion": "stretches Bi–S"}, {"frequency_cm-1": 308, "symmetry": "B1u (∥ c)", "relative_intensity": 2, "raman_active": false, "kinetic_energy": "S 78%, F 19%", "motion": "stretches Bi–S"}, {"frequency_cm-1": 327, "symmetry": "B3u (∥ a)", "relative_intensity": 0, "raman_active": false, "kinetic_energy": "S 51%, F 40%", "motion": "stretches Bi–S"}]}, "structure": {"cell": {"a": 6.697, "b": 3.915, "c": 8.539}, "sites": [["Bi", "4c", 0.244, 0.25, 0.0888], ["S", "4c", 0.0314, 0.25, 0.8259], ["F", "4c", 0.1333, 0.25, 0.4541]], "relaxed_in": "r²SCAN+rVV10", "starting_structure": "a calculated one from the Alexandria database"}, "ground_state": {"method": "r²SCAN+rVV10", "program": "dft", "energy_above_hull_meV_per_atom": 3, "magnetic_order": "none"}, "notes_on_the_results": {"notes": ["The Born charges, as means over directions and each element's atoms, are 5.21 for Bi, −2.76 for S and −2.45 for F. A line's dipole needn't follow from the mean Born charges, since their principal values run from 4.01 to 5.98 for Bi and from −3.02 to −1.35 for F."]}, "run_times": {"this_property": ["r²SCAN+rVV10 finite-difference Γ-point phonons with their ground state (12 atoms, 72 k-points): 35 s on 16 vCPUs (AMD EPYC).", "r²SCAN DFPT permittivity and Born charges with their ground state (12 atoms, 72 k-points, further k-points of its own for the field's response): 20 s on 16 vCPUs (AMD EPYC).", "Together these used 15 vCPU-minutes."]}}